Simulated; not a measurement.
{"formula": "CuScHfSe4", "space_group": "Imma", "property": "point defect", "of": {"defect": "Zr on Sc's site"}, "method": {"name": "HSE06 supercell at one k-point, with the atoms held where r²SCAN left them after a search in PBEsol, and corrected for its size", "program": "VASP 6.6.1, with our DFT code for the band gap and the permittivities, and pydefect 0.10.1 for the correction", "known_error": "Twenty donors' levels were 0.13 eV from measured ones on average, but the eight deeper than 0.1 eV were 0.3 off and the worst 1.2; those tests had no host whose gap r²SCAN closes."}, "notes": ["Charges from +1 to −1 were calculated, in a supercell of 56 atoms whose images lie 10.9 Å apart. There, at one mean-value k-point, away from Γ, VASP relaxed ten defect structures with PBEsol, and then, with r²SCAN, the best at each charge that the defect held. A relaxation stops, often at its first step in the second functional, once it is predicted to gain under 4 meV more in the first or 8 meV in the second, and that gain is counted. One that runs out of steps may have up to 50 meV left. The size correction (after Kumagai and Oba) uses a static permittivity of 19 to 32 by axis, from our DFT code's perturbation theory with r²SCAN. That functional gives this crystal next to no gap, so the permittivity is a rough one, from a coarse k-mesh that avoids the points of high symmetry.", "A shallow level's depth isn't the hybrid's own, since the model takes its mass and permittivity from the study in r²SCAN.", "The values leave out spin–orbit coupling.", "The remaining notes are on the crystal's structure and ground state.", "r²SCAN puts Cu's and Ag's filled d levels too high, so such a compound's gap is typically 0.6 to 1.1 eV too narrow, and can close."], "caution": "Some of these results are doubtful; see the notes after them.", "structure": {"cell": {"a": 7.692, "b": 7.707, "c": 10.906}, "sites": [["Cu", "4e", 0, 0.25, 0.6198], ["Sc", "4a", 0, 0, 0], ["Hf", "4c", 0.25, 0.25, 0.25], ["Se", "8h", 0, 0.0066, 0.2494], ["Se", "8i", 0.2443, 0.25, 0.0062]], "relaxed_in": "r²SCAN", "starting_structure": "a calculated one from the Alexandria database"}, "values": {"host_band_gap_eV": 0.59, "stable_charges": [1, 0], "further_charges_may_be_stable": true, "transition_levels": [{"charges": "+1/0", "above_valence_band_eV": 0.59, "below_conduction_band_eV": 0.0, "kind": "shallow donor"}]}, "ground_state": {"method": "r²SCAN", "program": "our DFT code", "energy_above_hull_meV_per_atom": 0, "magnetic_order": "none"}, "notes_on_the_results": {"notes": ["VASP then ran HSE06 on two of the defect's structures and on the perfect cell, with the atoms held. Those are the states that were stable in r²SCAN or might become so, with any other spin that lay lowest in PBEsol but that neither of the two could hold, and the hybrid hasn't tested any other charge. The valence-band top is the perfect cell's highest level, moved by r²SCAN's step from its k-point to the true top, and the gap of 0.6 eV is HSE06's by our DFT code.", "As the Fermi level rises through the gap, the defect's charge goes from +1 to 0. (+1/0) is shallow: no deeper state of its electron was found, and a hydrogen-like model with a calculated band mass of 0.2 free-electron masses binds it by under 0.01 eV. No negative state was found to be stable in the gap.", "Counting from the valence-band top, the study from r²SCAN's energies, in the same gap, has (+1/0) shallow, under 0.01 eV from the conduction-band bottom by a hydrogen-like model.", "At a charge of +1, it has 6 Se at 2.68 to 2.72 Å, where Sc had 6 Se at 2.69 to 2.72 Å.", "Where Zr has a partly filled d or f shell, its levels are less sure, since its structures and spins come from semilocal functionals, and a hybrid too can misplace such a shell. At a charge of −1 the extra electrons spread widely from each of the search's usual starting structures that settled in PBEsol, whose conduction band lies too low. So four distorted starting structures were relaxed again at a k-point where that band lies 0.58 eV higher. None gave a settled structure with those electrons localised in the gap. A DX centre isn't ruled out.", "With so narrow a gap in r²SCAN the bands are far from parabolic, so the band mass is rough, and so is a shallow level's depth. Only the nearest neighbours are listed, so longer bonds may be left out.", "In r²SCAN the crystal's bands meet or nearly do, so its step to the valence-band top is rough."]}, "run_times": {"this_property": ["Our DFT code, r²SCAN single point (14 atoms, 3×3×3 k-mesh): 18 s on 4 vCPUs (Intel Xeon).", "Our DFT code, HSE06 single point, 2 runs (14 atoms, 48 k-points): 1.9 to 3.6 min each on 16 vCPUs (Intel Xeon).", "Our DFT code, HSE06 single point with band energies (14 atoms, 48 k-points, bands at 4 k-points): 4.6 min on 16 vCPUs (Intel Xeon).", "Our DFT code, r²SCAN single point with band energies (14 atoms, 4×4×4 k-mesh, bands at 4 k-points): 27 s on 4 vCPUs (Intel Xeon).", "Our DFT code, r²SCAN DFPT permittivity and Born charges with their ground state (14 atoms, 3×3×3 k-mesh): 7.3 min on 16 vCPUs (Intel Xeon).", "Our DFT code, r²SCAN DFPT Γ-point phonons with their ground state (14 atoms, 3×3×3 k-mesh): 34 min on 16 vCPUs (Intel Xeon).", "pydefect, finite-size charge corrections, 10 runs: 2 to 3 s each on 4 vCPUs, summing to 26 s.", "Its runs, timed or not, include those on the perfect crystal, and the semilocal search for the defect's structures."]}}